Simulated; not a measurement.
{"property": "migration barrier, by several methods", "host": "AlN", "host_structure": "wurtzite", "defect": "interstitial O", "charge": 0, "unpaired_electrons": 0, "definition": "The highest point of the lowest path that was found on which the guest can travel without end in at least one direction, counted from the defect's lowest form (a form is a relaxed local minimum), at a fixed charge and spin. As for diffusion in equilibrium, the path needn't pass through that form, though a guest that starts there has to get out of it first. The guest may take a host atom's site while that atom stays beside it (within 3.3 Å for the lowest form, unless the path has a lower one, and about 4.7 Å on the way, or 0.3 Å more in the larger cell). It leaves out the energy to form the defect, and any trapping at others. That path is r²SCAN's, for travel in all three dimensions. A rough first look in r²SCAN tried the charges +2, 0 and −2. This one was taken as the lowest of those over part of the gap. It needn't be the stable one at a given Fermi level.", "in_every_method": "The structures are r²SCAN's, in fixed supercells on the host's r²SCAN lattice, and the other methods' values are at those. A method shares the doubts of those that it builds on. There is no zero-point, thermal or spin–orbit term, and the two functionals have no added dispersion term. The values are for supercells with no spin polarisation, and a state with opposite moments on two parts of the defect can be lower.", "check_against_measurements": "Only the two functionals were set against measurements of anything like this defect. The search can miss a lower form or path, which no later method would mend, and a measured barrier can include trapping or be along a harder direction.", "methods": [{"method": "r²SCAN", "program": "dft", "how": "Plane-wave PAW DFT, on the host's r²SCAN lattice, with the supercell fixed and all atoms free. Forms were relaxed from many starts and joined by climbing-image elastic bands, in r²SCAN at 420 eV, in 96 sites with one mean-value k-point. The search then went on from its low forms and hops in 300 sites with the Γ point. In all it took 172 relaxations and 117 bands in r²SCAN. r²SCAN's barrier is from single points on the deciding structures, at 520 eV with one mean-value k-point. Those runs were made earlier, and aren't among the times below.", "known_error": "It missed 10 loosely measured barriers of interstitials, most in nitrides, by 0.43 eV on average (at worst 1.15 too low).", "barrier_eV": 1.76}, {"method": "HSE06", "program": "dft", "how": "r²SCAN's value, plus the change from r²SCAN to HSE06 in self-consistent single points, in 96 sites at 520 eV with one mean-value k-point.", "known_error": "With its own structures it did about as well as r²SCAN on those.", "doubts": ["Some of these results are doubtful; see the notes after them."], "barrier_eV": 2.09, "notes_on_the_results": {"doubts": ["r²SCAN's value in the smaller cell, where this and the later corrections are taken, differs from the larger cell's by 0.25 eV."]}}, {"method": "RPA+ on r²SCAN's orbitals", "program": "dft", "how": "r²SCAN's value, plus the change from r²SCAN to exact exchange with random-phase correlation and a local short-range correction, evaluated once on r²SCAN's orbitals. That is for the whole cell of 96 sites at 500 eV, without the cores' correlation, at the one k-point (½, ½, 0).", "known_error": "It wasn't checked on this sort of defect, and was no nearer than r²SCAN to other guests' measured barriers. Another k-point moved its change by up to 0.24 eV in a test with a small gap, and by 0.03 or less in four others.", "barrier_eV": 1.96, "each_run_with_its_scf": ["7.4 minutes on 32 vCPUs, with 16 GiB", "8.1 minutes on 32 vCPUs, with 16 GiB"]}, {"method": "RPA+ on HSE06's orbitals", "program": "dft", "how": "HSE06's value, plus the change from HSE06 to exact exchange with random-phase correlation and a local short-range correction, evaluated once on HSE06's orbitals. That is for the whole cell of 96 sites at 500 eV, without the cores' correlation, at the one k-point (½, ½, 0).", "known_error": "It wasn't checked on this sort of defect, and was no nearer than r²SCAN to other guests' measured barriers. Other k-points moved its change by up to 0.05 eV in five hops in Si and Ge.", "barrier_eV": 2.0, "each_run_with_its_scf": ["10.2 minutes on 32 vCPUs, with 22 GiB", "11.3 minutes on 32 vCPUs, with 22 GiB"]}, {"method": "CCSD(T) embedded in RPA+", "program": "dft", "how": "The value in RPA+ on HSE06's orbitals, plus the change when coupled cluster with singles, doubles and perturbative triples replaces it for 54 electrons on and around 1 O, 5 Al and 6 N, in the same cell and at the same k-point. It keeps about 8 to 11 virtual natural orbitals for each occupied one, with an MP2 correction for more. The rest of the crystal stays in RPA+.", "known_error": "It wasn't checked on this sort of defect, and was no nearer than r²SCAN to other guests' measured barriers. A larger region or more virtual orbitals moved it by up to 0.03 eV in five simple closed-shell hops.", "barrier_eV": 2.05, "each_run_with_its_scf_and_rpa": ["29.1 minutes on 32 vCPUs, with 39 GiB", "27.5 minutes on 32 vCPUs, with 39 GiB"]}], "warnings_in_those_runs": {"correlation_precision": "With these settings, the correlated method runs partly below double precision."}, "structures": {"about": "r²SCAN's places in the smaller cell, in Å, of the atoms near the change, at the minimum and then at the saddle, where like atoms are paired by nearness. The saddle needn't lie beside the minimum, so the arrows needn't show a single hop, and an atom's periodic image may be nearer to the guest than the place that is shown. A star marks CCSD(T)'s region.", "unit_cell_ang": [[3.107, 0.0, 0.0], [-1.553, 2.69, 0.0], [0.0, 0.0, 4.978]], "supercell_ang": [[0.0, 0.0, 9.957], [0.0, 10.762, 0.0], [-9.32, 5.381, 0.0]], "atoms": ["O* 0.00 0.00 0.00 → -0.28 -0.17 -0.45", "Al* 0.52 0.30 3.76 → 0.53 0.30 3.34", "N* 0.67 0.38 1.25 → 0.61 0.35 1.32", "Al* 0.47 0.27 -1.65 → 0.58 0.33 -1.88", "N* -1.13 -0.66 -1.97 → -1.23 -0.72 -1.90", "Al* -1.06 -0.62 1.35 → -1.03 -0.60 1.24", "N* -1.07 -0.62 3.26 → -1.08 -0.63 3.24", "N* 2.13 -0.61 3.30 → 2.15 -0.64 3.28", "N* 0.53 2.15 3.30 → 0.53 2.18 3.28", "N* 0.52 0.30 5.71 → 0.54 0.31 5.99", "Al* -1.04 -2.37 -1.20 → -1.05 -2.44 -1.16", "Al* -2.58 0.28 -1.20 → -2.64 0.30 -1.17", "N -1.05 -2.40 0.72 → -1.05 -2.43 0.73", "N -2.60 0.29 0.72 → -2.63 0.30 0.73", "Al 0.55 2.22 1.42 → 0.54 2.18 1.35", "Al 2.20 -0.63 1.42 → 2.16 -0.63 1.35", "N 2.10 -0.60 -1.85 → 2.16 -0.62 -1.84", "N 0.53 2.12 -1.85 → 0.54 2.18 -1.84", "Al -1.09 -0.63 6.15 → -1.06 -0.62 6.12", "Al 2.12 -0.61 6.21 → 2.16 -0.63 6.20", "Al 0.53 2.14 6.21 → 0.53 2.18 6.20", "Al -1.05 3.01 3.81 → -1.05 3.02 3.81", "Al 2.09 -2.42 3.81 → 2.09 -2.42 3.81", "Al -1.04 -2.42 3.78 → -1.04 -2.41 3.77", "Al -2.62 0.31 3.78 → -2.61 0.30 3.77", "Al 3.67 0.31 3.82 → 3.67 0.31 3.81", "Al 2.11 3.02 3.82 → 2.11 3.02 3.81", "N -1.01 2.98 0.72 → -1.02 2.99 0.72", "N 2.08 -2.37 0.72 → 2.08 -2.39 0.72"]}, "run_times": ["r²SCAN single point, in the DFT code, 2 runs (97 atoms): 7 to 8 s each on 16 vCPUs (AMD EPYC).", "HSE06 single point, in the DFT code, 2 runs (97 atoms): 28 to 34 s each on 16 vCPUs (AMD EPYC).", "RPA+ single point on r²SCAN's orbitals, in the DFT code, 2 runs (97 atoms): 444 to 489 s each on 32 vCPUs (AMD EPYC).", "RPA+ single point on HSE06's orbitals, in the DFT code, 2 runs (97 atoms): 616 to 678 s each on 32 vCPUs (AMD EPYC).", "CCSD(T) within RPA+ single point on HSE06's orbitals, in the DFT code, 2 runs (97 atoms): 1,653 to 1,751 s each on 32 vCPUs (AMD EPYC)."]}